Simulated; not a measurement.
{"formula": "HgCdS2", "space_group": "Pna2_1", "property": "point defect", "of": {"defect": "Hg vacancy"}, "method": {"name": "r²SCAN+rVV10 supercell at one k-point, searched from several starting structures in PBEsol, corrected for its size, and set against HSE06's band edges", "program": "VASP 6.6.1, with our DFT code for the band edges and the permittivity, and pydefect 0.10.1 for the correction"}, "notes": ["Charges from +4 to −2 were calculated, in a supercell of 48 atoms whose images lie 9.9 Å apart. There, at one mean-value k-point, away from Γ, VASP relaxed 54 defect structures with PBEsol, and then, with r²SCAN+rVV10, the best at each charge that the defect held. A relaxation stops, often at its first step in the second functional, once it is predicted to gain under 4 meV more in the first or 8 meV in the second, and that gain is counted. One that runs out of steps may have up to 50 meV left. The size correction (after Kumagai and Oba) uses a static permittivity of 12.5 to 13.8 by axis.", "At a charge of 0 or above, the vacancy's holes can bond the anions around it in many ways. So further starting structures brought those anions together, or moved one towards the empty site. The most promising new structures, if any, were also relaxed in r²SCAN+rVV10, and count where it finds them clearly lower. A still lower one isn't ruled out.", "Only the nearest neighbours are listed, so longer bonds may be left out.", "The remaining notes are on the crystal's structure and ground state.", "Without spin–orbit coupling, a narrow gap in r²SCAN+rVV10 of a compound of Sb, Te, Hg or Tl can be too wide as well as too narrow."], "values": {"host_band_gap_eV": 1.32, "stable_charges": [2, 0, -2], "further_charges_may_be_stable": true, "transition_levels": [{"charges": "+2/0", "above_valence_band_eV": 0.62, "below_conduction_band_eV": 0.71}, {"charges": "0/-2", "above_valence_band_eV": 0.64, "below_conduction_band_eV": 0.68}], "formation_energy_with_fermi_level_at_valence_band_top_eV": {"+4": 0.98, "+3": 0.95, "+2": 0.81, "0": 2.05, "-2": 3.33}, "formation_energy_with_fermi_level_in_mid_gap_eV": 2.01, "growth_for_these_energies": {"favours_the_defect": "most", "chemical_potentials_from_elements_at_0_K_eV": {"Hg": -0.48}, "in_equilibrium_with": ["the phases into which the crystal would decompose, in its place", "elemental S", "solid HgS from the Materials Project"]}, "opposite_growth": {"chemical_potentials_from_elements_at_0_K_eV": {"Hg": 0.0}, "in_equilibrium_with": ["the phases into which the crystal would decompose, in its place", "elemental Hg"], "adds_to_formation_energy_eV": 0.48}}, "structure": {"cell": {"a": 7.2, "b": 8.304, "c": 6.777}, "sites": [["Hg", "4a", 0.0834, 0.1245, 0], ["Cd", "4a", 0.0838, 0.6245, 0.0002], ["S", "4a", 0.0821, 0.6237, 0.6261], ["S", "4a", 0.0844, 0.1269, 0.6224]], "relaxed_in": "r²SCAN+rVV10", "starting_structure": "a calculated one from the Alexandria database"}, "ground_state": {"method": "r²SCAN+rVV10", "program": "our DFT code", "energy_above_hull_meV_per_atom": 25, "magnetic_order": "none"}, "notes_on_the_results": {"notes": ["Aligned by the mean electrostatic potential, HSE06's valence-band top lies 0.35 eV below r²SCAN+rVV10's, and its conduction-band bottom 0.29 eV above r²SCAN+rVV10's, whose gap is 0.69 eV with the supercell's settings. These values leave out spin–orbit coupling, which narrows the ground state's gap by 0.03 eV. Unless it is said below, a deep level stays put while those edges move, so its depth changes by that edge's shift.", "The level (+2/0) takes more than one electron at once (negative U), and there the charge +1 lies at most 0.62 eV higher (as 0 with a free hole). The level (0/−2) takes more than one electron at once, but there the charge −1 lies 0.05 eV higher with its hole self-trapped (and its self-interaction taken out), so near that a negative U isn't shown.", "At a charge of −2, its 4 nearest S (at first 2.55 Å away) move about 0.25 Å inwards. At a charge of 0, one S atom nearby moves 1.1 Å towards the site, and then has 1 S at 2.10 Å, while one other S atom moves 1.0 Å towards the site. At a charge of +2, one S atom nearby moves 2.3 Å, into the empty site, and then has 2 S at 2.09 Å.", "At a charge of +4 it or the atoms near it can rearrange, but the best such structure that was found misses being stable by 0.17 eV where it comes nearest: one S atom nearby moves 2.5 Å, into the empty site, and then has 2 S at 1.98 to 2.12 Å, while one other S atom moves 2.1 Å towards the site, and 4 atoms have between them formed 3 S–S bonds of 1.98 to 2.12 Å.", "These energies put the crystal 25 meV per atom above its competing phases of other formulas, which is within the functional's error, so it is taken as level with them, which narrows the chemical potentials' range or fixes them.", "The following capture's numbers are only for information, and aren't settled, since one of its two states is never stable. At a charge of −1 the defect can capture an electron from the conduction-band bottom, which frees 0.73 eV. The atoms then move, by 6.5 amu^½ Å in mass-weighted distance, and give 0.38 eV to phonons, so the emission peaks at 0.35 eV. Of that relaxation, 0.13 eV is the correction for the cell's size, mostly for the ions' polarisation beyond it. The motion and its forces are only those within the cell. By the forces that set off that motion, the phonons' mean energy is 17 meV, and so the Huang–Rhys factor is 23. That makes the band 0.19 eV wide at half its height in the cold, and 0.34 eV at 300 K. The two states' parabolas cross 0.08 eV up, which is the classical barrier to capture without light. Any error in HSE06's gap passes into these energies. This capture is at the level (−1/−2), 0.59 eV above the valence-band top and 0.73 eV below the conduction-band bottom. That isn't among the levels above, since the state at a charge of −1 misses being stable by 0.05 eV where it comes nearest. In that state the hole traps itself. 52% of its orbital is on one S, with 8% on another S nearby. The first S's bond to Hg, of 2.47 Å, lengthens by 0.11 Å, and its 2 bonds to Cd, of 2.49 Å, lengthen by 0.05 Å. The S moves 0.35 Å relative to those neighbours.", "With the Fermi level at the valence-band top, the formation energy is 2.75 eV at a charge of −1. By these runs that charge is never stable."], "on_the_method": {"known_error": "This sort of defect wasn't checked systematically, but donors' levels deeper than 0.1 eV were 0.4 eV from measured ones on average, and anion vacancies' 0.6 eV; formation energies were 0.5 eV off for Schottky and Frenkel pairs, nearly all in halides, and a like calculation of neutral oxygen vacancies was 0.8 eV off."}}, "run_times": {"this_property": ["Our DFT code, r²SCAN single point, 2 runs (16 atoms): 27 s (36 k-points) and 38 s (96 k-points) on 4 vCPUs (AMD EPYC).", "Our DFT code, r²SCAN single point with band energies (16 atoms, 72 k-points, bands at 93 k-points): 34 s on 16 vCPUs (AMD EPYC).", "Our DFT code, r²SCAN single point with band energies (16 atoms, 72 k-points, bands at 4 k-points): 43 s on 4 vCPUs (AMD EPYC).", "Our DFT code, HSE06 single point (16 atoms, 54 k-points): 2.0 min on 32 vCPUs (AMD EPYC).", "Our DFT code, r²SCAN single point with band energies (16 atoms, 54 k-points, bands at 4 k-points): 18 s on 4 vCPUs (AMD EPYC).", "Our DFT code, r²SCAN DFPT Γ-point phonons, permittivity and Born charges with their ground state (16 atoms, 96 k-points, further k-points of its own for the field's response): 5.4 min on 16 vCPUs (AMD EPYC).", "pydefect, finite-size charge corrections, 58 runs: 2 to 5 s each on 4 vCPUs (AMD EPYC), summing to 2.9 min.", "Its runs, timed or not, include those on the perfect crystal, and any on an element, but not those behind its hull of competing phases."]}}